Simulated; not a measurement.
{"step": "AlH(Me-amd)* → Al(Me-amd)* + H*", "abbreviations": {"Me-amd": "N,N'-dimethylacetamidinate, C4H9N2"}, "face": "Rh(111)", "about": "Part of a network of reactions for the thermal atomic layer deposition of Rh on itself. The slab was cut from the crystal at rev-vdW-DF2's lattice (a = 3.811 Å), and is 6.6 Å thick, with its lowest 50% of atoms held. In rev-vdW-DF2's tests of this slab with Cl, CO and an adatom, a finer k-mesh than the energies' moved an energy of adsorption by up to 0.01 eV (0.6%), a wider cell (where the site was the same) by 0.04 eV (2.1%), and more held layers by 0.06 eV (3.0%), where the percentages are of those energies' mean size. The clean slab has no moment in rev-vdW-DF2, but r²SCAN+rVV10 has a magnetic state that is 3 meV an atom lower, which isn't used.", "method": "Plane-wave PAW DFT in our DFT code. rev-vdW-DF2 made the structures and vibrations, from starts that learned potentials proposed, and r²SCAN+rVV10, optB88-vdW and RPBE are single points on those structures. optB88-vdW is close kin to rev-vdW-DF2, so their agreement shows little, and RPBE has no dispersion, so it binds large fragments too weakly. A star marks what is adsorbed. Each fragment is alone in its cell on a clean face, where a film that grows is crowded and rough. Energies are electronic, with no zero-point energy unless they say so. The slab is Rh64, with its lowest 32 atoms held, in a cell of 1.01 nm² by 25 Å, with a dipole correction. Its k-mesh is 2×2 shifted for structures and 3×3 shifted for energies, which are extrapolated from a Gaussian smearing of 0.2 eV. Each energy had a search for lower electronic states. rev-vdW-DF2's also tested for a magnet, and the other methods have spin only where it found one. Wavenumbers are with the slab held still, so by the reduced mass the stretch of a bond to one of its atoms is too low, by up to about half where that atom is much the lighter. Reactants and products are each at their lowest found, and apart, from runs that aren't among those timed here. Atoms count as bonded within 1.22 times the sum of their covalent radii plus 0.1 Å, and hollows of different stacking aren't told apart.", "search": "The learned potential PET-MAD began 18 scans and 40 guesses with the bonds half made, and refined the lowest, which it also tried at 24 other places. Another learned potential climbed from 32 copies of the lowest tops. DFT tried 1 of the lowest paths, and a lower one may exist. Moves between sites and conformers are taken to be faster than the step. One calculator jumped between all these structures, which is the likely cause of any warning on its trajectory's energy.", "known_errors": ["Against 15 barriers of small molecules on Ru, Rh, Ir and NiAl, derived from measurements (three are those of functionals that match molecular beams, one of them RPBE), the mean absolute error was 0.41 eV (46% of the mean size) in rev-vdW-DF2, 0.50 (55%) in r²SCAN+rVV10, 0.35 (39%) in optB88-vdW and 0.16 (18%) in RPBE. On average rev-vdW-DF2 put the 7 from the gas 0.56 eV (77%) too low, the 5 splittings on the surface 0.29 eV (31%) too low and the 3 recombinations 0.28 eV (22%) too high. In rev-vdW-DF2, 29 differences between them of over 0.2 eV (0.87 on average) were 58% off, and 86% had the right sign. So rev-vdW-DF2 missed our pass mark (0.2 eV and 25%, with differences under 50% off and 85% right in sign). RPBE met it. Trends between faces are barely tested. No measured case had a halogen, a precursor or a large ligand, or was on Mo or a silicide.", "In all 26 whole reactions that were checked against tabulated enthalpies (of metal halides, carbonyls and RuO₄), all four methods put the way from the gaseous precursor to the film too far uphill, by a mean 1.6 to 1.9 eV a molecule (47% to 57% of the mean size). Their spread doesn't show this error, and how it's shared among the steps is unknown.", "A random 162 steps were searched again on PET-MAD alone, about three times as hard and from another seed. In rev-vdW-DF2 its top was over 0.1 eV lower (about 14% of a typical barrier) in 24, and that much higher in 11. Only 10 of the lower ones were converged saddles that lead to the products, and those were at most 0.5 eV lower.", "As a test of the program alone, VASP made r²SCAN+rVV10 single points on the same structures for 1099 steps of smaller fragments without spin. Its barriers differed from our DFT code's by a mean 0.004 eV (0.6% of their mean size), and by at most 0.03."], "outcome": "The top is a saddle that was converged on DFT's forces, with a negative curvature along its mode. DFT relaxations from its two sides gave the structures before and after it. Those could stop at 0.05 eV/Å, so either may be a shelf and no true minimum.", "top_above_the_reactants_eV": {"rev-vdW-DF2": 0.05, "r²SCAN+rVV10": 0.07, "optB88-vdW": 0.07, "RPBE": 0.02, "range": "0.05 eV, of values near zero (0.02 eV without RPBE)"}, "reaction_energy_eV": {"rev-vdW-DF2": -0.01, "r²SCAN+rVV10": 0.02, "optB88-vdW": 0.02, "RPBE": -0.01, "range": "0.03 eV, of values near zero (0.03 eV without RPBE)", "signs": "too near zero to tell"}, "rates": {"about": "By transition-state theory, at kT/h over the highest in free energy of the top and the two sides, with no tunnelling, diffusion or count of equivalent paths. Where two fragments meet, a constant is per site, and is to be multiplied by both coverages. The adsorbate's atoms vibrate harmonically on a rigid slab, with imaginary modes and those under 50 cm⁻¹ raised to that, which understates the entropy of what is loosely bound.", "°C": [200, 300, 400], "forward": {"rev-vdW-DF2_zero_point_change_to_the_top_eV": -0.05, "rev-vdW-DF2_prefactor_over_the_top_at_300_°C_per_s": "2.4e+13", "log10_rate_constant_per_s": {"rev-vdW-DF2": [13.0, 13.1, 13.1], "r²SCAN+rVV10": [12.9, 13.0, 13.0], "optB88-vdW": [12.9, 13.0, 13.1], "RPBE": [13.0, 13.1, 13.1], "range": [0.1, 0.1, 0.1], "range_without_RPBE": [0.1, 0.1, 0.1]}}, "backward": {"rev-vdW-DF2_zero_point_change_to_the_top_eV": -0.04, "rev-vdW-DF2_prefactor_over_the_top_at_300_°C_per_s": "2.6e+13", "log10_rate_constant_per_s": {"rev-vdW-DF2": [12.8, 12.9, 13.0], "r²SCAN+rVV10": [13.0, 13.1, 13.1], "optB88-vdW": [13.0, 13.1, 13.1], "RPBE": [12.8, 12.9, 13.0], "range": [0.2, 0.2, 0.1], "range_without_RPBE": [0.2, 0.2, 0.1]}}}, "in_rev-vdW-DF2": {"apart": {"AlH(Me-amd)*": "Al to 3 Rh; H to 1 Rh", "Al(Me-amd)*": "Al to 3 Rh", "H*": "H to 3 Rh"}, "along_the_path": {"before": {"eV_against_the_top_on_the_structures_mesh": -0.03, "parting_Al1–H17_Å": 2.0, "bonded": "Al to 3 Rh; H to 1 Rh"}, "top": {"eV_against_the_top_on_the_structures_mesh": 0.0, "parting_Al1–H17_Å": 2.42, "bonded": "Al to 3 Rh; H to 1 Rh"}, "after": {"eV_against_the_top_on_the_structures_mesh": -0.12, "parting_Al1–H17_Å": 3.17, "bonded": "Al to 3 Rh; H to 3 Rh"}}, "at_the_top": {"bonds_to_the_slab_Å": {"Al1–Rh(s)": [2.41, 2.55, 2.55], "H17–Rh(s)": [1.62]}, "own_bonds_Å": {"Al1–N6": 1.93, "C2–N6": 1.44, "Al1–C7": 2.35, "N6–C7": 1.34, "C7–C8": 1.49, "Al1–N12": 1.93, "C7–N12": 1.34, "N12–C13": 1.44}, "bader_charge_e": 1.18, "bader_charges_e": {"Al1": 2.13, "C2": 0.37, "N6": -1.36, "C7": 0.98, "C8": 0.02, "N12": -1.36, "C13": 0.37}, "work_function_eV": {"clean": 5.43, "with_it": 3.77}, "d_band_centre_of_the_bonded_atoms_when_clean_eV": -1.77, "largest_move_of_a_slab_atom_Å": 0.12, "wavenumbers_cm-1": "394i 24i 11 32 37 75 91 97 113 136 141 153 183 220 258 269 318 514 553 584 586 798 930 1008 1064 1087 1107 1126 1137 1255 1346 1381 1400 1415 1427 1439 1440 1442 1445 1498 1505 1802 2895 2899 2944 2945 2950 2990 2996 3017 3052", "structure_Å": "Al1 0.00 0.00 1.97; C2 0.74 2.35 4.02; H3 -0.09 2.99 4.34; H4 1.25 2.85 3.18; H5 1.47 2.27 4.85; N6 0.30 1.05 3.56; C7 -0.41 0.17 4.27; C8 -0.82 0.35 5.70; H9 -0.15 1.03 6.22; H10 -0.85 -0.62 6.22; H11 -1.84 0.78 5.73; N12 -0.74 -0.88 3.51; C13 -1.55 -2.00 3.92; H14 -2.55 -1.69 4.26; H15 -1.69 -2.66 3.06; H16 -1.07 -2.59 4.73; H17 2.15 -0.99 1.47; Rh(s) -1.47 -0.74 0.02; Rh(s) 1.32 -0.76 0.10; Rh(s) -0.09 1.64 0.02"}}, "run_times": ["a search for a fragment's poses with the learned potential PET-MAD (81 atoms): 973 s on 16 vCPUs (Intel Xeon).", "a search for a step's saddles with the learned potential PET-MAD (81 atoms): 679 s on 16 vCPUs (AMD EPYC).", "rev-vdW-DF2 search for a saddle and its ends in our DFT code, with the learned potential PET-MAD choosing the steps (81 atoms): 533 s on 16 vCPUs (Intel Xeon).", "rev-vdW-DF2 relaxation of a slab in our DFT code (64 atoms): 27 s on 16 vCPUs (AMD EPYC).", "rev-vdW-DF2 single point on a slab in our DFT code, with a search for lower electronic states, 3 runs (64 to 81 atoms): 18 to 731 s each on 16 vCPUs (AMD EPYC, Intel Xeon).", "r²SCAN+rVV10 single point on a slab in our DFT code, with a search for lower electronic states, 2 runs (64 to 81 atoms): 101 to 474 s each on 16 vCPUs (AMD EPYC, Intel Xeon).", "optB88-vdW single point on a slab in our DFT code, with a search for lower electronic states, 2 runs (64 to 81 atoms): 40 to 54 s each on 16 vCPUs (AMD EPYC).", "RPBE single point on a slab in our DFT code, with a search for lower electronic states, 2 runs (64 to 81 atoms): 29 to 38 s each on 16 vCPUs (AMD EPYC).", "searches for saddles and their ends with a learned potential, and not DFT (81 atoms): 24 s on one shared H100.", "rev-vdW-DF2 force constants of an adsorbate by finite differences in our DFT code, 3 runs (81 atoms): 589 to 1,590 s each on 16 vCPUs (AMD EPYC, Intel Xeon)."]}